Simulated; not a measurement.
{"formula": "Y5Au4Zn", "space_group": "P4/mmm", "property": "electric field gradients and quadrupole couplings", "method": {"name": "r²SCAN", "program": "dft", "known_error": "In our tests on 74 crystals, 83 quadrupole couplings of various elements lay typically 10% from the measured ones, and within 25% four times in five, though small ones can be far off."}, "notes": ["Spin–orbit coupling is left out, which can move the gradients at and beside Au. In our tests it moved some heavy elements' by next to nothing, and Bi's in Bi₂Se₃ by over half."], "caution": "Some of these results are doubtful; see the notes after them.", "structure": {"cell": {"a": 3.594, "c": 17.764}, "sites": [["Y", "1a", 0, 0, 0], ["Y", "2g", 0, 0, 0.2008], ["Y", "2g", 0, 0, 0.4011], ["Au", "2h", 0.5, 0.5, 0.1008], ["Au", "2h", 0.5, 0.5, 0.3036], ["Zn", "1d", 0.5, 0.5, 0.5]], "relaxed_in": "r²SCAN", "starting_structure": "a calculated one from the Alexandria database"}, "values": {"sites": null}, "ground_state": {"method": "r²SCAN", "program": "dft", "energy_above_hull_meV_per_atom": 30, "magnetic_order": "none"}, "notes_on_the_results": {"notes": ["The gradients are for atoms at rest. Vzz is the tensor's principal value of largest size, in 10²¹ V/m², and η its asymmetry. C_Q is the size of eQVzz/h, for ¹⁹⁷Au, which has spin 3/2 and Q = +547 mb (Stone, IAEA, INDC(NDS)-0833, 2021). A site's number counts its element's sites in the structure's order. None is given as a value, since a gradient at Au didn't settle.", "The gradient at Au1 didn't settle, since its Vzz of about +1.20 changes by 0.32 on a coarser mesh of k-points.", "At Au2, Vzz = −5.19 along c and η = 0, so ¹⁹⁷Au has C_Q = 68.6 MHz and its NQR line at 34.3 MHz. A coarser mesh of k-points changes it by 8%.", "By Löwdin's projections, Au2's d orbitals hold 9.60 electrons, and dxy + dx²−y² − (dxz + dyz)/2 − dz² is 0.00, with z along the axis of Vzz. These counts move charge from anions to cations, so they compare only between sites with like neighbours, and to about 0.03 electron. A positive imbalance makes Vzz more positive, but uneven p orbitals, which aren't counted, often outweigh it.", "Vzz at other sites: Y1 −0.18, Y2 −0.06, Y3 +1.14, Zn +1.65. Vzz at Y1 and Y2 is unsure, since it changes much with the k-points.", "At another element's site that isn't called unsure, a coarser mesh of k-points may change the gradient by up to a quarter, or by 0.04 × 10²¹ V/m² where it is small."]}, "run_times": {"this_property": ["r²SCAN single point with electric field gradients (10 atoms, 1,734 k-points, 800 eV cutoff): 41 s on 16 vCPUs (AMD EPYC).", "r²SCAN single point with electric field gradients (10 atoms, 800 k-points, 800 eV cutoff): 98 s on 4 vCPUs (AMD EPYC).", "r²SCAN single point (10 atoms, 392 k-points): 30 s on 4 vCPUs (AMD EPYC).", "Together these used 19 vCPU-minutes."]}}